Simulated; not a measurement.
{"formula": "CsLiGa2I8", "space_group": "R-3", "property": "Bader charges", "method": {"name": "r²SCAN+rVV10, with Bader's analysis of the density", "program": "our DFT code", "known_error": "In our tests on over 100 crystals, our DFT code's and VASP's mean charges of an element differed by 0.01 e in the median, and by about 0.3 e at most, in perchlorates, where our DFT code's match a calculation with all the electrons."}, "notes": ["A Bader charge is not an oxidation state: in a salt it's usually smaller, and in an alloy it also counts how the atoms share the space.", "Our own script averages the atoms' charges, and gives any maximum of the density on a bond between two like atoms of a non-metal or metalloid to those atoms.", "The values leave out spin–orbit coupling.", "The remaining notes are on the crystal's structure and ground state.", "The gap of a halide in r²SCAN+rVV10 is typically 25 to 35% too narrow, by our tests.", "With spin–orbit coupling a gap in r²SCAN+rVV10 is usually too narrow, so it needn't be nearer the real one than the gap without."], "values": {"mean_charges_e": {"Cs": 0.85, "Li": 0.91, "Ga": 1.05, "I": -0.48}, "mean_basin_volumes_Å3": {"Cs": 41.5, "Li": 4.3, "Ga": 15.4, "I": 48.7}}, "structure": {"cell": {"a": 7.231, "c": 30.879}, "sites": [["Cs", "3a", 0, 0, 0], ["Li", "3b", 0, 0, 0.5], ["Ga", "6c", 0, 0, 0.2488], ["I", "6c", 0, 0, 0.3315], ["I", "18f", -0.0088, 0.332, 0.4432]], "relaxed_in": "r²SCAN+rVV10", "starting_structure": "a calculated one from the Alexandria database"}, "ground_state": {"method": "r²SCAN+rVV10", "program": "our DFT code", "energy_above_hull_meV_per_atom": 2, "magnetic_order": "none"}, "run_times": {"this_property": ["Our DFT code, r²SCAN+rVV10 single point with Bader charges (12 atoms, 81 k-points): 58 s on 4 vCPUs (Intel Xeon)."]}}